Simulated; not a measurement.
{"formula": "BiMgInBr6", "space_group": "P-31c", "property": "electric field gradients and quadrupole couplings", "method": {"name": "r²SCAN+rVV10", "program": "dft", "known_error": "In our tests on 74 crystals, 83 quadrupole couplings of various elements lay typically 10% from the measured ones, and within 25% four times in five, though small ones can be far off."}, "notes": ["The gradients are for atoms at rest. Vzz is the tensor's principal value of largest size. A coupling is the size of eQVzz/h, for the isotope's tabulated quadrupole moment Q (Stone, IAEA, INDC(NDS)-0833, 2021, and for Bi arXiv:2503.19488). The gradients are calculated with harder PAW data than usual, which can change the gradients at elements other than Bi by about a tenth.", "Spin–orbit coupling is left out, which can move the gradients at and beside Bi and In. In our tests it moved some heavy elements' by next to nothing, and Bi's in Bi₂Se₃ by over half.", "The remaining notes are on the crystal's structure and ground state.", "Without spin–orbit coupling, the gap in r²SCAN+rVV10 of a compound of Pb, Bi or Po can be far wider than the real one, as it is in PbTe and Bi₂Te₃.", "With spin–orbit coupling a gap in r²SCAN+rVV10 is usually too narrow, so it needn't be nearer the real one than the gap without."], "caution": "Some of these results are doubtful; see the notes after them.", "values": {"sites": {"Bi": {"Vzz_1e21_V_per_m2": 1.24, "asymmetry": 0.0, "Vzz_axis": "along c", "isotope": "209Bi", "quadrupole_coupling_size_MHz": 12.6, "highest_NQR_line_MHz": 2.11}, "Mg": {"Vzz_1e21_V_per_m2": -0.093, "asymmetry": 0.0, "isotope": "25Mg", "quadrupole_coupling_size_MHz": 0.448, "highest_NQR_line_MHz": 0.134}, "In": {"Vzz_1e21_V_per_m2": -0.53, "asymmetry": 0.0, "isotope": "115In", "quadrupole_coupling_size_MHz": 9.83, "highest_NQR_line_MHz": 1.64}, "Br": {"Vzz_1e21_V_per_m2": -18.3, "asymmetry": 0.88, "isotope": "79Br", "quadrupole_coupling_size_MHz": 137, "highest_NQR_line_MHz": 76.7}}}, "structure": {"cell": {"a": 7.153, "c": 13.812}, "sites": [["Bi", "2c", "1/3", "2/3", 0.25], ["Mg", "2d", "2/3", "1/3", 0.25], ["In", "2b", 0, 0, 0], ["Br", "12i", 0.0198, 0.3786, 0.6343]], "relaxed_in": "r²SCAN+rVV10", "starting_structure": "a calculated one from the Alexandria database"}, "ground_state": {"method": "r²SCAN+rVV10", "program": "dft", "energy_above_hull_meV_per_atom": 68, "magnetic_order": "none"}, "notes_on_the_results": {"notes": ["By Löwdin's projections, Bi's p orbital along the axis of Vzz holds 0.66 electrons, and the two across it 0.67 each on average. These counts move charge from anions to cations, so they compare only between sites with like neighbours, and to about 0.03 electron. In our tests an imbalance of under 0.2 electron followed the gradient poorly.", "Where the asymmetry is near 1, Vzz's sign and axis say little."]}, "run_times": {"this_property": ["r²SCAN+rVV10 single point with electric field gradients (18 atoms, 75 k-points, 800 eV cutoff): 31 s on 16 vCPUs (Intel Xeon).", "r²SCAN+rVV10 single point (18 atoms, 75 k-points): 20 s on 16 vCPUs (Intel Xeon).", "Together these used 14 vCPU-minutes."]}}